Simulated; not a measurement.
{"formula": "Mg3(BO3)2", "space_group": "Pnnm", "property": "Seebeck coefficient against doping and temperature", "of": {"carriers": "holes"}, "method": {"name": "Boltzmann equation at a constant relaxation time, on HSE06's bands with spin–orbit coupling, as our own script fitted them to its levels and r²SCAN's", "program": "The DFT code and BoltzTraP2 26.3.1", "known_error": "In our only tests with gaps over 1 eV in r²SCAN, on three oxides and TiCoSb, whose gaps reach 2.2 eV, it fell short of all 14 measured coefficients, typically by a third. Our checks add no k-points between the lines that a note describes, so a value can occasionally be off by several times what they show, above all where many bands cross near an edge, as in a supercell."}, "notes": ["Each mass is that of one parabolic band with as many holes and the same conductivity or Seebeck coefficient.", "The values without an axis are for grains of all orientations side by side.", "While one sign of carrier conducts, the coefficient depends on how the relaxation time changes with energy, and not on its length. The second set of values has scattering in proportion to the density of states, which in doped crystals missed measurements by more, nearly always falling short, and sometimes had the wrong sign.", "Doping only moves the Fermi level in the static crystal's bands, which is crude at 10²¹ per cm³. Phonon drag and polarons are left out, and whether the crystal can be so doped or so heated isn't calculated.", "The remaining notes are on the crystal's structure and ground state.", "The gap in r²SCAN is typically 20 to 30% too narrow, by our tests."], "caution": "Some of these results are doubtful; see the notes after them.", "values": {"net_doping_per_cm3": [1e+18, 1e+19, 1e+20, 1e+21], "seebeck_coefficient_microvolt_per_K": {"300 K": [751, 553, 358, 178], "600 K": [842, 644, 446, 251], "900 K": [877, 679, 481, 283]}, "seebeck_coefficient_with_scattering_by_density_of_states_microvolt_per_K": {"300 K": [673, 475, 281, 125], "600 K": [801, 603, 406, 222], "900 K": [852, 654, 456, 262]}, "seebeck_coefficient_by_axis_microvolt_per_K": {"a": {"300 K": [769, 571, 375, 193], "600 K": [851, 652, 454, 258], "900 K": [879, 681, 482, 284]}, "b": {"300 K": [697, 498, 302, 117], "600 K": [791, 593, 395, 205], "900 K": [852, 653, 456, 263]}, "c": {"300 K": [718, 520, 324, 146], "600 K": [818, 620, 423, 232], "900 K": [879, 681, 483, 289]}}, "conductivity_over_relaxation_time_1e18_per_ohm_m_s": {"300 K": [0.0067, 0.067, 0.66, 6.0], "600 K": [0.0055, 0.055, 0.55, 5.3], "900 K": [0.005, 0.05, 0.5, 4.9]}, "conductivity_over_relaxation_time_by_axis_1e18_per_ohm_m_s": {"a": {"300 K": [0.014, 0.14, 1.4, 14], "600 K": [0.013, 0.13, 1.3, 13], "900 K": [0.012, 0.12, 1.2, 12]}, "b": {"300 K": [0.0025, 0.025, 0.24, 1.7], "600 K": [0.0013, 0.013, 0.13, 1.1], "900 K": [0.00097, 0.0097, 0.097, 0.91]}, "c": {"300 K": [0.0034, 0.034, 0.33, 2.6], "600 K": [0.0022, 0.022, 0.21, 2.0], "900 K": [0.0019, 0.019, 0.19, 1.8]}}, "fermi_level_below_the_valence_band_top_eV": {"300 K": [-0.16, -0.1, -0.04, 0.03], "600 K": [-0.38, -0.26, -0.14, -0.02], "900 K": [-0.62, -0.44, -0.26, -0.08]}, "conductivity_mass_in_electron_masses": {"300 K": [4.2, 4.2, 4.2, 4.7], "600 K": [5.1, 5.1, 5.1, 5.3], "900 K": [5.6, 5.6, 5.6, 5.7]}, "seebeck_mass_in_electron_masses": {"300 K": [7.4, 7.4, 7.5, 7.9], "600 K": [7.4, 7.4, 7.4, 7.4], "900 K": [6.5, 6.5, 6.5, 6.4]}, "highest_power_factor_over_relaxation_time_1e10_W_per_m_K2_s": {"300 K": 19, "600 K": 34, "900 K": 40}, "doping_at_that_power_factor_per_cm3": {"300 K": 1e+21, "600 K": 1e+21, "900 K": 1e+21}, "seebeck_coefficient_at_that_power_factor_microvolt_per_K": {"300 K": 178, "600 K": 251, "900 K": 283}, "gap_of_these_bands_eV": 7.26}, "structure": {"cell": {"a": 4.499, "b": 5.39, "c": 8.411}, "sites": [["Mg", "2a", 0, 0, 0], ["Mg", "4f", 0, 0.5, 0.1867], ["B", "4g", 0.4539, 0.2555, 0], ["O", "4g", 0.2508, 0.6793, 0], ["O", "8h", 0.2019, 0.7044, 0.3609]], "relaxed_in": "r²SCAN", "starting_structure": "a measured one from the Crystallography Open Database"}, "ground_state": {"method": "r²SCAN", "program": "dft", "energy_above_hull_meV_per_atom": 0, "magnetic_order": "none"}, "notes_on_the_results": {"notes": ["The bands are r²SCAN's, corrected by a fit to HSE06's own levels at 39 k-points. Near the edges the fit misses a point that is left out of it by about 3 meV, on average.", "The bands have a gap of 7.26 eV, against a gap of 6.19 eV in r²SCAN with spin–orbit coupling.", "Within 0.3 eV of their top, the valence bands have maxima at a point near k = (0.44, 0, 0) (2 valleys), at a point near k = (0.42, 0, 0) (2 valleys, 0.13 eV lower) and at the zone-boundary point k = (0.5, 0, 0.5) (one valley, 0.18 eV lower). Here k is in the reciprocal axes of the conventional cell. Valleys with a barrier of under 15 meV between them count as one. Where two bands cross, the interpolation can make the crossing look like a valley.", "The sums count the calculated bands' states within 1.2 eV of the band edges, with BoltzTraP2's limit on the Fermi function's argument (fd._FD_XMAX) set to 60. For the second set, our script finds the mean squared velocity at each energy in bins of 0.005 meV, on up to eight randomly shifted k-meshes.", "BoltzTraP2 interpolated the bands from 533 k-points that symmetry leaves distinct, and misses further points near the edges by about 1 meV. The crystal's lattice planes lie up to 8.4 Å apart, so each k-point near a band edge was put on a line of 12 across the zone, at right angles to those planes. As a check, the sums were repeated with lines of half as many, and with a Fourier series that is smoother from one line to the next, each time with other random shifts. That changes the given tables of Seebeck coefficients and conductivities by 3% or less, with a coefficient's size taken as at least 86 μV/K and at most 500.", "The highest power factor is sought among the dopings of 10¹⁷ to 10²¹ per cm³ that give the coefficient the carriers' own sign, and leave the Fermi level within 0.5 eV of the gap. At 300, 600 and 900 K it is still rising at one of those limits."]}, "run_times": {"this_property": ["r²SCAN+SOC single point with band energies, 10 runs (22 atoms, 48 k-points): from 10 s (bands at 9 k-points) to 2.9 min (bands at 87 k-points) on 16 vCPUs, summing to 7.0 min.", "Gaussian-process model of a hybrid's correction to the bands, 3 runs: 1 to 2 s each on 4 vCPUs (AMD EPYC), summing to 5 s.", "HSE06+SOC single point with band energies, 2 runs (22 atoms, 16 k-points, light settings): 1.9 min (bands at 12 k-points) and 2.7 min (bands at 18 k-points) on 16 vCPUs (AMD EPYC).", "BoltzTraP2, band interpolation and Boltzmann transport, 3 runs (22 atoms, 12 bands): from 22 s (359 irreducible k-points) to 27 s (533 irreducible k-points) on 4 vCPUs (AMD EPYC), summing to 72 s.", "BoltzTraP2, band interpolation and search for valleys (22 atoms, 12 bands, 194 irreducible k-points): 4 s on 4 vCPUs (AMD EPYC).", "Together these used 3.2 vCPU-hours."]}}